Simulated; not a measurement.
{"formula": "Ga(IO3)3", "space_group": "P6_3", "property": "Seebeck coefficient against doping and temperature", "of": {"carriers": "holes"}, "method": {"name": "Boltzmann equation at a constant relaxation time, on HSE06's bands with spin–orbit coupling, as our own script fitted them to its levels and r²SCAN's", "program": "The DFT code and BoltzTraP2 26.3.1", "known_error": "In our only tests with gaps over 1 eV in r²SCAN, on three oxides and TiCoSb, whose gaps reach 2.2 eV, it fell short of all 14 measured coefficients, typically by a third."}, "notes": ["BoltzTraP2 interpolated the bands from 53 k-points that symmetry leaves distinct, and misses further points near the edges by about 3 meV.", "Each mass is that of one parabolic band with as many holes and the same conductivity or Seebeck coefficient.", "The values without an axis are for grains of all orientations side by side.", "While one sign of carrier conducts, the coefficient depends on how the relaxation time changes with energy, and not on its length. The second set of values has scattering in proportion to the density of states, which in doped crystals missed measurements by more, nearly always falling short, and sometimes had the wrong sign.", "Doping only moves the Fermi level in the static crystal's bands, which is crude at 10²¹ per cm³. Phonon drag and polarons are left out, and whether the crystal can be so doped or so heated isn't calculated.", "The remaining notes are on the crystal's structure and ground state.", "The gap in r²SCAN is typically 20 to 30% too narrow, by our tests."], "caution": "Some of these results are doubtful; see the notes after them.", "values": {"net_doping_per_cm3": [1e+18, 1e+19, 1e+20, 1e+21], "seebeck_coefficient_microvolt_per_K": {"300 K": [763, 565, 366, 165], "600 K": [821, 622, 424, 226], "900 K": [861, 663, 464, 268]}, "seebeck_coefficient_with_scattering_by_density_of_states_microvolt_per_K": {"300 K": [777, 579, 380, 178], "600 K": [830, 632, 433, 235], "900 K": [874, 676, 478, 281]}, "seebeck_coefficient_by_axis_microvolt_per_K": {"a": {"300 K": [737, 538, 340, 136], "600 K": [797, 599, 400, 204], "900 K": [841, 643, 445, 249]}, "c": {"300 K": [775, 577, 378, 176], "600 K": [829, 630, 432, 234], "900 K": [867, 668, 470, 273]}}, "conductivity_over_relaxation_time_1e18_per_ohm_m_s": {"300 K": [0.0028, 0.028, 0.27, 2.5], "600 K": [0.002, 0.02, 0.2, 1.8], "900 K": [0.0016, 0.016, 0.16, 1.6]}, "conductivity_over_relaxation_time_by_axis_1e18_per_ohm_m_s": {"a": {"300 K": [0.0013, 0.013, 0.13, 1.0], "600 K": [0.00075, 0.0075, 0.074, 0.66], "900 K": [0.00056, 0.0056, 0.056, 0.53]}, "c": {"300 K": [0.0057, 0.057, 0.57, 5.3], "600 K": [0.0044, 0.044, 0.44, 4.2], "900 K": [0.0038, 0.038, 0.38, 3.7]}}, "fermi_level_below_the_valence_band_top_eV": {"300 K": [-0.19, -0.13, -0.07, 0.0], "600 K": [-0.42, -0.3, -0.18, -0.05], "900 K": [-0.65, -0.47, -0.3, -0.11]}, "conductivity_mass_in_electron_masses": {"300 K": [10, 10, 10, 11], "600 K": [14, 14, 14, 15], "900 K": [17, 17, 17, 18]}, "seebeck_mass_in_electron_masses": {"300 K": [8.1, 8.1, 8.0, 7.0], "600 K": [6.3, 6.3, 6.3, 6.0], "900 K": [5.7, 5.7, 5.7, 5.6]}, "highest_power_factor_over_relaxation_time_1e10_W_per_m_K2_s": {"300 K": 6.9, "600 K": 9.4, "900 K": 11}, "doping_at_that_power_factor_per_cm3": {"300 K": 7e+20, "600 K": 1e+21, "900 K": 1e+21}, "seebeck_coefficient_at_that_power_factor_microvolt_per_K": {"300 K": 192, "600 K": 226, "900 K": 268}, "gap_of_these_bands_eV": 4.84}, "structure": {"cell": {"a": 9.128, "c": 5.308}, "sites": [["Ga", "2b", "1/3", "2/3", 0], ["I", "6c", 0.0226, 0.3364, 0.642], ["O", "6c", 0.0482, 0.2207, 0.8928], ["O", "6c", 0.127, 0.5498, 0.7894], ["O", "6c", 0.1915, 0.7128, 0.2283]], "relaxed_in": "r²SCAN", "starting_structure": "a measured one from the Crystallography Open Database"}, "ground_state": {"method": "r²SCAN", "program": "dft", "energy_above_hull_meV_per_atom": 0, "magnetic_order": "none"}, "notes_on_the_results": {"notes": ["The holes are so heavy that they may hop rather than move in bands, which the calculation assumes.", "The bands are r²SCAN's, corrected by a fit to HSE06's own levels at 36 k-points. Near the edges the fit misses a point that is left out of it by about 6 meV, on average.", "The bands have a gap of 4.84 eV, against a gap of 3.90 eV in r²SCAN with spin–orbit coupling.", "Within 0.3 eV of their top, the valence bands have maxima at M (one valley), at Γ (one valley, 0.06 eV lower), at a point near k = (0, 0, 0.15) (2 valleys, in one spin–orbit branch, 0.07 eV lower), at K (2 valleys, 0.11 eV lower) and further off at other points. Here k is in the reciprocal axes of the conventional cell. Valleys with a barrier of under 15 meV between them count as one. Where the coupling parts the spins, a valley that is named for a point may lie beside it.", "The highest power factor is sought among the dopings of 10¹⁷ to 10²¹ per cm³ that give the coefficient the carriers' own sign, and leave the Fermi level within 0.5 eV of the gap. At 600 and 900 K it is still rising at one of those limits."]}, "run_times": {"this_property": ["r²SCAN+SOC single point with band energies, 4 runs (26 atoms, 45 k-points): from 43 s (bands at 16 k-points) to 1.8 min (bands at 42 k-points) on 16 vCPUs (Intel Xeon), summing to 5.4 min.", "Gaussian-process model of a hybrid's correction to the bands, 3 runs: 1 to 3 s each on 4 vCPUs (AMD EPYC), summing to 6 s.", "HSE06+SOC single point with band energies, 5 runs (26 atoms, 16 k-points, bands at 6 k-points, light settings): 6.9 to 9.8 min each on 32 vCPUs (Intel Xeon), summing to 42 min.", "BoltzTraP2, band interpolation and Boltzmann transport (26 atoms, 50 bands, 53 irreducible k-points): 10 s on 4 vCPUs (AMD EPYC).", "BoltzTraP2, band interpolation and search for valleys (26 atoms, 50 bands, 53 irreducible k-points): 2 s on 4 vCPUs (AMD EPYC).", "Together these used 24 vCPU-hours."]}}